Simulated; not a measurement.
{"formula": "NdPt2B", "space_group": "P6_222", "property": "surface energy and work function", "of": {"face": "(1 0 -1 0)", "terminations": ["2 Pt, with NdB at 0.73 Å beneath it as cut", "Pt, with Nd2B2 at 0.91 Å beneath it as cut"]}, "method": {"name": "r²SCAN on a slab", "program": "our DFT code", "known_error": "In our r²SCAN tests, work functions were 0.2 eV too low on average and up to 0.7 (37 faces of 16 crystals), and five elements' mean surface energies within 21% of measurement; compounds' are untested."}, "notes": ["The surface stress is rough: in our test on one face of a metal, it went from 0.8 to 1.9 N/m with the mesh and the thickness.", "The slab's two sides differ, so its energy and stress are their means, and any pair of numbers is in the order of the terminations.", "The slab is bare and stoichiometric. A learned potential (PET-OMat) chose its cut and starting positions, from which r²SCAN relaxed it, with its middle held. A reconstruction may have been missed, and no other thickness was tried.", "The values leave out spin–orbit coupling.", "The remaining notes are on the crystal's structure and ground state.", "Nd is calculated as trivalent, with its 4f electrons held in the core, so their moment and levels are left out. Its PAW file is pslibrary's, regenerated with an added f projector that was set by agreement with VASP.", "The ground state's values with spin–orbit coupling are our DFT code's without it, plus the changes that VASP finds in r²SCAN, since our DFT code can't add it with our PAW files that hold 4f electrons in the core."], "structure": {"cell": {"a": 5.448, "c": 8.009}, "sites": [["Nd", "3c", 0.5, 0, 0], ["Pt", "6i", 0.154, 0.308, 0], ["B", "3d", 0.5, 0, 0.5]], "relaxed_in": "r²SCAN", "starting_structure": "a measured one from the Crystallography Open Database", "slab": {"atoms": 36, "thickness_A": 14.2, "surface_cell": {"a": 5.45, "b": 8.01, "gamma": 90.0}}}, "values": {"mean_surface_energy_J_per_m2": 1.72, "work_function_eV": [4.2, 3.23], "mean_tensile_surface_stress_averaged_over_directions_N_per_m": 1.1, "outer_atoms_move_out_from_slab_middle_A": [{"Pt": -0.31}, {"Pt": -0.34}]}, "ground_state": {"method": "r²SCAN", "program": "our DFT code", "energy_above_hull_meV_per_atom": 0, "magnetic_order_without_4f_moments": "none"}, "notes_on_the_results": {"notes": ["The cut breaks 25.2 Nd–Pt (3.09 to 3.27 Å), 9.2 Nd–B (3.03 Å), 4.6 Nd–Nd (3.81 Å), 4.6 Pt–B (2.11 Å) and 2.3 Pt–Pt (2.91 Å) bonds per nm², for the two new faces together.", "Another cut of this face gives 1.61 J/m², as the mean of its two sides.", "Another cut of this face gives 1.73 J/m²."]}, "run_times": {"this_property": ["The learned potential PET-OMat, first guess at the structure, which DFT may not use (12 atoms): 8 s on 4 vCPUs (Intel Xeon).", "The learned potential PET-OMat, screening and relaxations of candidate slabs, 4 runs (at most 112 atoms): from 34 s (1 face) to 2.9 min (13 faces) on 16 vCPUs (Intel Xeon), summing to 5.4 min.", "Our DFT code, r²SCAN relaxation in a fixed cell, 7 runs (cell with vacuum): from 42 s (36 atoms, 35 k-points, 5 steps) to 4.0 min (72 atoms, 14 k-points, 6 steps) on 16 vCPUs, summing to 18 min.", "Our DFT code, r²SCAN single point, 10 runs: from 52 s (36 atoms, 70 k-points, cell with vacuum) to 4.7 min (24 atoms, 480 k-points) on 16 vCPUs, summing to 27 min.", "Our DFT code, r²SCAN single point, 3 runs (12 atoms): from 57 s (900 k-points) to 6.0 min (960 k-points) on 4 vCPUs (Intel Xeon), summing to 11 min.", "Together these used 14 vCPU-hours.", "These runs were for 7 cuts of its faces together."]}}